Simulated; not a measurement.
{"formula": "C15H12N2OS", "space_group": "P-1", "property": "Bader charges", "method": {"name": "r²SCAN+rVV10, with Bader's analysis of the density", "program": "our DFT code", "known_error": "In our tests on over 100 crystals, our DFT code's and VASP's mean charges of an element differed by 0.01 e in the median, and by about 0.3 e at most, in perchlorates, where our DFT code's match a calculation with all the electrons."}, "notes": ["Sites are numbered by element in the order of the structure's list, and are given only where an element's atoms differ by 0.05 e or more.", "A Bader charge is not an oxidation state: in a salt it's usually smaller, and in an alloy it also counts how the atoms share the space.", "Our own script averages the atoms' charges, and gives any maximum of the density on a bond between two like atoms of a non-metal or metalloid to those atoms."], "caution": "The crystal's structure or ground state is in some doubt; see the notes after the results.", "structure": {"cell": {"a": 3.927, "b": 10.806, "c": 14.221, "alpha": 89.96, "beta": 86.5, "gamma": 81.23}, "sites": [["C", "2i", 0.0197, 0.2789, 0.3592], ["C", "2i", 0.0428, 0.8464, 0.6264], ["C", "2i", 0.089, 0.0604, 0.3054], ["C", "2i", 0.1154, 0.6311, 0.571], ["C", "2i", 0.1296, 0.1326, 0.945], ["C", "2i", 0.2398, 0.2361, 0.8875], ["C", "2i", 0.2151, 0.3076, 0.2753], ["C", "2i", 0.2337, 0.8766, 0.5447], ["C", "2i", 0.2705, 0.088, 0.2251], ["C", "2i", 0.2985, 0.2422, 0.7918], ["C", "2i", 0.2956, 0.6639, 0.4911], ["C", "2i", 0.2998, 0.4299, 0.2598], ["C", "2i", 0.334, 0.2114, 0.209], ["C", "2i", 0.3556, 0.7875, 0.4771], ["C", "2i", 0.4268, 0.4272, 0.8246], ["H", "2i", 0.0451, 0.9649, 0.3187], ["H", "2i", 0.078, 0.5344, 0.5795], ["H", "2i", 0.0801, 0.0575, 0.8989], ["H", "2i", 0.104, 0.8361, 0.0104], ["H", "2i", 0.2176, 0.5033, 0.3123], ["H", "2i", 0.2616, 0.1679, 0.7441], ["H", "2i", 0.3286, 0.0943, 0.9922], ["H", "2i", 0.2791, 0.9726, 0.5366], ["H", "2i", 0.3721, 0.0168, 0.1729], ["H", "2i", 0.3965, 0.5937, 0.438], ["H", "2i", 0.4593, 0.6754, 0.8688], ["H", "2i", 0.5034, 0.8103, 0.4143], ["O", "2i", 0.4862, 0.7676, 0.8703], ["N", "2i", 0.402, 0.3485, 0.7561], ["N", "2i", 0.4757, 0.4567, 0.1835], ["S", "2i", 0.3157, 0.3746, 0.9363]], "relaxed_in": "r²SCAN+rVV10", "starting_structure": "a measured one from the Crystallography Open Database"}, "values": {"mean_charges_e": {"C": 0.16, "H": 0.1, "O": -1.21, "N": -1.31, "S": 0.25}, "charges_of_unlike_sites_e": {"C1": 0.0, "C2": 0.0, "C3": -0.04, "C4": -0.04, "C5": 0.0, "C6": -0.22, "C7": 0.02, "C8": -0.04, "C9": -0.01, "C10": 0.5, "C11": -0.03, "C12": 0.64, "C13": 0.62, "C14": -0.02, "C15": 1.0, "H1": 0.05, "H2": 0.04, "H3": 0.03, "H4": 0.07, "H5": 0.09, "H6": 0.05, "H7": 0.04, "H8": 0.04, "H9": 0.06, "H10": 0.06, "H11": 0.63, "H12": 0.05, "N1": -1.27, "N2": -1.35}, "mean_basin_volumes_Å3": {"C": 9.9, "H": 6.1, "O": 16.6, "N": 15.9, "S": 25.1}}, "ground_state": {"method": "r²SCAN+rVV10", "program": "our DFT code", "energy_above_hull_meV_per_atom": 209, "magnetic_order": "none"}, "notes_on_the_results": {"notes": ["The remaining notes are on the crystal's structure and ground state.", "Its volume ends 7% smaller than in the measured structure from which it began. The calculation leaves out thermal and zero-point expansion.", "In our tests on crystals of molecules, so narrow a gap in r²SCAN+rVV10 was typically 25 to 40% narrower than HSE06's, which may itself be too narrow."]}, "run_times": {"this_property": ["Our DFT code, r²SCAN+rVV10 single point with Bader charges (62 atoms, 80 k-points): 39 s on 16 vCPUs (Intel Xeon)."]}}